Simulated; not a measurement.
{"what": "The passage of one Ag atom through monolayer 1H-WSe₂ with one Se vacancy in the upper face.", "series": ["Metals through monolayer 1H-WSe₂ with one Se vacancy in the upper face (the metal changes)", "Ag through openings in monolayer 1H-WSe₂ (the opening changes)", "Ag through sheets with one chalcogen vacancy in the upper face (the sheet changes)"], "method": "Plane-wave PAW DFT in our DFT code, with a smooth cutoff about 450 eV, Gaussian smearing of 0.01 eV, a dipole correction and a search for lower electronic states at each minimum and top. Structures, and every value that names no other method, are from r²SCAN+rVV10 on Γ alone, at its own lattice constant. The values of HSE06+rVV10, rev-vdW-DF2, RPBE are single points at those structures, and not their own minima or saddles. HSE06's rVV10 has our DFT code's own fitted damping. RPBE has no dispersion. Each value under energies includes the change that r²SCAN+rVV10 gave on a Γ-centred 3×3 k-mesh. The periodic cell is neutral, with one guest, and the sheet free-standing, with no substrate, metal film or field. Energies are static, with no zero-point or thermal terms, and with collinear spin and no spin–orbit coupling.", "search": "The learned potential PET-MAD-S 1.6 proposed the structures: it dropped the atom on up to ten spots of each face (or of one, where they're alike) and put it at 16 random places in the sheet, all within 2.5 Å of the defect's middle, and relaxed 12 ways through, of which 1 had its minima relaxed in DFT. The minima and tops given here were then relaxed in r²SCAN+rVV10, with every atom free and the cell fixed, the tops by a climbing elastic band. The atom was also dropped into the widest channel in r²SCAN+rVV10 itself. The path is the lowest over all those hops, which may be joined through copies by symmetry. Hops that looked far lower than the highest weren't climbed. No path was tried on which the atom stays behind in place of one of the sheet's, so a lower route may exist.", "lab_check": "The barriers are unchecked, as we found no measured one for a metal's passage through a known opening. Against related measurements, mostly on supported sheets or bulk crystals, r²SCAN+rVV10 missed two of our marks. Taking a top under the free atom's energy plus 0.3 eV as passable, it gave 4 of 5 reported outcomes (3 of them inferred with DFT's help), but not the only one that was blocked, Au at bilayer silica. For K on graphene it gave a binding 46% (0.46 eV) stronger, and a height just over 7% lower, than those on graphite, against marks of 25% and 7%. It met our marks on 6 bond lengths in graphene's holes (1.2% off on average; 4 are EXAFS fits of N-doped carbon powders) and on adatoms' sites and magnetism (5 of 6 right, but not Co's site).", "known_errors": "The search can miss a lower path or minimum. A second one, with other random starts and twice the effort, moved 5 of 58 random cases' barriers by over 0.1 eV: one down by 0.4 eV (53%), and four up by 8 to 14%. Another learned potential led DFT to a barrier over 0.1 eV lower in 2 of 27 (by 4 to 5%), and to such a deeper minimum in 1 of 28 (by 7% of its binding). Cells about twice as large moved 10 barriers by 0.05 eV on average (1.5% of their mean, but 45% of the smallest), and their binding energies by up to 7%, though the cases that depend most on the k-mesh weren't among them. In 4 cases VASP, on the same structures, differed by up to 0.02 eV in the barrier (at most 8%) and up to 0.13 eV in the binding energy (29% of that one).", "definitions": "A minimum counts if the guest has pulled none of the sheet's atoms from its place and lies within 3.3 Å of the defect's axis, or else only where no other was found. A landing is the lowest such one that an atom dropped from that side relaxed into, which can lie within the sheet, or at which the proposed paths stopped at over 2.2 Å from the middle on that side, if the way from there has the same top. A barrier is the path's top over that landing, so it leaves out the energy to get away again afterwards. The binding energy is the free atom's and the empty sheet's, less that of the deepest minimum that counts, which needn't lie on the path. A height is over the sheet's middle plane, as that lies about the atom. The solid metal is fcc Ag.", "empty_sheet": {"cell": "W27Se53", "unstrained_lattice_constant_A": 3.299, "faces_are_alike": false, "widest_straight_channel_radius_to_the_nuclei_A": 1.81, "cell_moment_muB": {"r²SCAN+rVV10": 0.0, "HSE06+rVV10": 0.0, "rev-vdW-DF2": 0.0, "RPBE": 0.0}, "highest_filled_and_lowest_empty_level_from_the_upper_vacuum_eV": {"r²SCAN+rVV10": [-5.37, -4.03], "HSE06+rVV10": [-5.6, -3.85]}, "about": "This is the lowest form that was found from starts near the plain cut. One whose atoms have hopped to other sites could be lower.", "largest_move_as_the_opening_relaxed_A": 0.21}, "free_atom_moment_muB": {"r²SCAN+rVV10": 1.0, "HSE06+rVV10": 1.0, "rev-vdW-DF2": 1.0, "RPBE": 1.0}, "energies": {"barrier_from_above_eV": {"r²SCAN+rVV10": 5.61, "HSE06+rVV10": 5.89, "rev-vdW-DF2": 5.42, "RPBE": 5.46}, "barrier_from_below_eV": {"r²SCAN+rVV10": 3.89, "HSE06+rVV10": 4.05, "rev-vdW-DF2": 3.93, "RPBE": 4.27}, "binding_energy_eV": {"r²SCAN+rVV10": 2.46, "HSE06+rVV10": 2.47, "rev-vdW-DF2": 2.08, "RPBE": 1.26}, "top_over_the_free_atom_eV": {"r²SCAN+rVV10": 3.15, "HSE06+rVV10": 3.42, "rev-vdW-DF2": 3.33, "RPBE": 4.2}, "deepest_minimum_over_the_solid_metal_eV": {"r²SCAN+rVV10": 0.7}, "top_over_the_solid_metal_eV": {"r²SCAN+rVV10": 6.31}, "deepest_minimum_over_an_adatom_on_the_perfect_sheet_eV": {"r²SCAN+rVV10": -1.75, "HSE06+rVV10": -1.87, "rev-vdW-DF2": -1.5, "RPBE": -1.19}, "top_over_an_adatom_on_the_perfect_sheet_eV": {"r²SCAN+rVV10": 3.86, "HSE06+rVV10": 4.03, "rev-vdW-DF2": 3.92, "RPBE": 4.27}}, "agreement": {"barrier_from_above": "The 4 functionals span 0.47 eV (8% of r²SCAN+rVV10's value), and agree on the sign.", "binding_energy": "The 4 functionals span 1.21 eV (49% of r²SCAN+rVV10's value), and agree on the sign.", "top_over_the_free_atom": "The 4 functionals span 1.05 eV (33% of r²SCAN+rVV10's value), and agree on the sign."}, "rates": {"about": "log₁₀ of the passages a second of an atom at the upper landing, by Arrhenius's law with an assumed, and not calculated, attempt frequency of 10¹³ per second. It leaves out getting away on the far side, and the atom's leaving by easier ways.", "at_100_C": {"r²SCAN+rVV10": -62.8, "HSE06+rVV10": -66.6, "rev-vdW-DF2": -60.2, "RPBE": -60.7, "spread_in_decades": 6.3}, "at_400_C": {"r²SCAN+rVV10": -29.0, "HSE06+rVV10": -31.1, "rev-vdW-DF2": -27.6, "RPBE": -27.9, "spread_in_decades": 3.5}}, "landing_from_above": {"height_A": 2.07, "nearest_neighbours_A": {"W": [2.77, 2.81, 2.81]}, "guest_hirshfeld_moment_muB": 0.08, "guest_bader_charge_e": 0.04, "largest_move_of_a_sheet_atom_A": 0.15, "cell_moment_muB": {"r²SCAN+rVV10": 1.0, "HSE06+rVV10": 1.0, "rev-vdW-DF2": 1.0, "RPBE": 1.0}, "highest_filled_and_lowest_empty_level_from_the_upper_vacuum_eV": {"r²SCAN+rVV10": [-4.4, -3.97], "HSE06+rVV10": [-4.69, -3.83]}}, "landing_from_below": {"height_A": -3.8, "nearest_neighbours_A": {"Se": [2.84, 2.85, 2.85]}, "guest_hirshfeld_moment_muB": 0.45, "guest_bader_charge_e": 0.19, "largest_move_of_a_sheet_atom_A": 0.02, "cell_moment_muB": {"r²SCAN+rVV10": 1.0, "HSE06+rVV10": 1.0, "rev-vdW-DF2": 1.0, "RPBE": 1.0}, "highest_filled_and_lowest_empty_level_from_the_upper_vacuum_eV": {"r²SCAN+rVV10": [-4.39, -4.06], "HSE06+rVV10": [-4.45, -3.94]}}, "top_of_the_path": {"height_A": -1.54, "nearest_neighbours_A": {"Se": [2.34, 2.65, 2.65], "W": [2.52, 2.91, 2.91]}, "guest_hirshfeld_moment_muB": 0.05, "guest_bader_charge_e": -0.02, "sheet_bonds_opened": ["Se–W from 2.50 to 4.74 Å"], "largest_move_of_a_sheet_atom_A": 1.35, "cell_moment_muB": {"r²SCAN+rVV10": 1.0, "HSE06+rVV10": 1.0, "rev-vdW-DF2": 1.0, "RPBE": 1.0}, "highest_filled_and_lowest_empty_level_from_the_upper_vacuum_eV": {"r²SCAN+rVV10": [-5.08, -4.56], "HSE06+rVV10": [-5.28, -4.43]}, "energy_of_bending_the_sheet_alone_eV": 6.07}, "path": {"about": "From above to below, in r²SCAN+rVV10, without the finer mesh. Energies count from the landing from above, and the images' include the smearing's entropy.", "steps": [{"minimum_eV": 0.0, "height_A": 2.07, "nearest_neighbours_A": {"W": [2.77, 2.81, 2.81]}}, {"hop": "climbed", "top_eV": 5.54, "images_height_A": [2.07, 1.46, 0.78, -0.7, -1.54, -2.6, -3.25, -3.87, -3.8], "images_eV": [0.0, 2.69, 3.6, 4.56, 5.54, 4.18, 2.11, 1.78, 1.73], "images_cell_moment_muB": [1.0, 1.0, 1.0, 1.0, 1.0, 1.0, 1.0, 1.0, 1.0]}, {"minimum_eV": 1.73, "height_A": -3.8, "nearest_neighbours_A": {"Se": [2.84, 2.85, 2.85]}}], "crosses_this_far_from_the_axis_A": 1.1}, "structures": {"about": "Cartesian positions in Å, from r²SCAN+rVV10, of the guest and of 24 of the sheet's atoms about its way.", "cell": [[14.846, 8.572, 0.0], [-14.846, 8.572, 0.0], [0.0, 0.0, 17.0]], "empty": ["W 3.27 -1.89 -0.04", "W 1.53 0.88 -0.10", "Se 3.18 0.00 1.62", "Se 3.28 0.02 -1.70", "W 4.92 0.96 0.00", "W -1.53 0.88 -0.10", "Se 0.00 0.00 -1.87", "W -3.29 3.78 0.00", "Se -1.59 2.75 1.62", "Se -1.66 2.83 -1.70", "W 0.00 3.77 -0.04", "Se 1.59 2.75 1.62", "Se 1.66 2.83 -1.70", "W 3.29 3.78 0.00", "Se 4.93 2.85 1.68", "W -3.27 -1.89 -0.04", "Se -1.59 -2.75 1.62", "Se -1.62 -2.85 -1.70", "W 1.63 -4.74 0.00", "W 0.00 -1.77 -0.10", "Se 1.59 -2.75 1.62", "Se 1.62 -2.85 -1.70", "Se -3.18 0.00 1.62", "Se -3.28 0.02 -1.70"], "landing_from_above": ["Ag 0.04 -0.02 2.00", "W 3.27 -1.88 -0.02", "W 1.63 1.00 -0.09", "Se 3.22 0.02 1.63", "Se 3.31 0.01 -1.70", "W 4.94 0.96 0.00", "W -1.58 0.90 -0.05", "Se 0.02 -0.01 -1.74", "W -3.28 3.79 0.02", "Se -1.59 2.79 1.65", "Se -1.65 2.83 -1.68", "W 0.02 3.79 -0.02", "Se 1.63 2.83 1.65", "Se 1.67 2.89 -1.72", "W 3.29 3.81 -0.01", "Se 4.94 2.86 1.66", "W -3.28 -1.91 -0.02", "Se -1.64 -2.82 1.66", "Se -1.66 -2.89 -1.72", "W 1.64 -4.75 0.00", "W -0.06 -1.90 -0.08", "Se 1.59 -2.79 1.63", "Se 1.64 -2.86 -1.69", "Se -3.22 -0.02 1.65", "Se -3.28 0.01 -1.68"], "landing_from_below": ["Ag 1.77 -1.02 -3.87", "W 3.27 -1.89 -0.04", "W 1.54 0.87 -0.11", "Se 3.18 0.00 1.62", "Se 3.29 0.02 -1.70", "W 4.93 0.96 0.01", "W -1.55 0.89 -0.10", "Se 0.00 0.00 -1.89", "W -3.29 3.79 0.01", "Se -1.60 2.75 1.62", "Se -1.67 2.84 -1.70", "W -0.01 3.77 -0.04", "Se 1.59 2.73 1.61", "Se 1.66 2.84 -1.71", "W 3.29 3.78 0.00", "Se 4.93 2.85 1.68", "W -3.27 -1.88 -0.04", "Se -1.57 -2.74 1.61", "Se -1.63 -2.85 -1.71", "W 1.64 -4.75 0.01", "W 0.02 -1.77 -0.11", "Se 1.59 -2.75 1.62", "Se 1.63 -2.86 -1.70", "Se -3.18 0.01 1.62", "Se -3.29 0.03 -1.70"], "top_of_the_path": ["Ag 0.91 0.53 -1.70", "W 3.31 -1.80 0.00", "W 2.27 1.31 0.28", "Se 3.43 -0.09 1.90", "Se 3.52 0.04 -1.67", "W 5.06 0.89 0.12", "W -1.72 0.63 -0.45", "Se -0.89 -0.51 -2.76", "W -3.23 3.73 -0.04", "Se -1.53 2.49 1.42", "Se -1.58 2.81 -1.77", "W 0.09 3.77 0.00", "Se 1.64 3.02 1.90", "Se 1.79 3.03 -1.67", "W 3.30 3.94 0.12", "Se 4.99 2.88 1.75", "W -3.41 -1.97 -0.19", "Se -1.67 -2.74 1.45", "Se -1.85 -3.11 -1.86", "W 1.62 -4.67 -0.04", "W -0.31 -1.80 -0.45", "Se 1.39 -2.57 1.42", "Se 1.65 -2.78 -1.77", "Se -3.21 -0.08 1.45", "Se -3.62 -0.05 -1.86"]}, "run_times": ["relaxation with r²SCAN+rVV10 in our DFT code (3 atoms): 8 s on 8 vCPUs (AMD EPYC).", "starting structures, relaxed by the learned potential PET-MAD-S 1.6 (80 atoms): 46 s on 4 vCPUs (AMD EPYC).", "r²SCAN+rVV10 relaxations in our DFT code, with searches for lower electronic states, 20 runs (80 to 81 atoms): 137 to 388 s each on 16 vCPUs (AMD EPYC).", "a search for resting places and paths, by the learned potential PET-MAD-S 1.6 (81 atoms): 850 s on 8 vCPUs (Intel Xeon).", "r²SCAN+rVV10 climbing elastic band in our DFT code, with a search for lower electronic states at its top (81 atoms): 1,618 s on 16 vCPUs (AMD EPYC).", "single points in our DFT code, with searches for lower electronic states, by r²SCAN+rVV10, rev-vdW-DF2, RPBE, 5 runs (1 to 81 atoms): 30 to 866 s each on 16 vCPUs (AMD EPYC).", "HSE06+rVV10 single point in our DFT code, started from r²SCAN+rVV10's, with searches for lower electronic states, 3 runs (81 atoms): 40 to 43 s each on one H200.", "single points in our DFT code, with searches for lower electronic states, by r²SCAN+rVV10 (80 atoms): 211 s on 16 vCPUs (AMD EPYC).", "HSE06+rVV10 single point in our DFT code, started from r²SCAN+rVV10's, with searches for lower electronic states, 2 runs (1 to 80 atoms): 14 to 42 s each on one H100.", "r²SCAN+rVV10 relaxation of the solid metal in our DFT code (1 atoms): 7 s on 8 vCPUs (AMD EPYC)."]}